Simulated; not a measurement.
{"formula": "Eu2Os3B5", "space_group": "C2", "property": "optical response and colour of a metal", "method": {"name": "r²SCAN", "program": "dft", "known_error": "In our tests on 21 metals, its reflectance near 633 nm missed the measured one by 4 percentage points in the median, but by 19 to 28 in copper, TiN and AuAl₂, and in an earlier test by 38 in VN."}, "notes": ["The spectrum is that of independent particles, without local fields or spin–orbit coupling. The free electrons' damping isn't calculated, but taken as 0.1 eV. The transitions between bands are smeared by 0.1 eV, and their lifetimes, which would smooth peaks and dips, are left out.", "A reflectance is a flat surface's at normal incidence, and the colour is that of its mirror reflection in daylight. They and ε are means over polarisations. The film is free-standing and has that mean ε, and the sunlight is AM1.5G. The sphere is far smaller than the wavelength, and a value for a range is a mean over photon energy.", "These are the figures of the magnetic order that is given, and can change much with that order. The plasma energy and colour can be far off if the moments are false. r²SCAN misplaces the f levels of Eu, so the transitions from or to them are unreliable.", "The lowest plasmon is taken as the first energy at which ε₁ rises through zero with an ε₂ under 2, or under 5 if that zero is sharp. The strongest peak of energy loss can lie far higher. Over 8 eV ε₁ often grazes zero, so the plasmon can be many eV wide, and another zero could have counted. Its energy hasn't been tested against measurement.", "The remaining notes are on the crystal's structure and ground state.", "r²SCAN puts Eu's filled 4f levels too high, which narrows the gap of a compound of divalent Eu or closes it, and its volume can be 5% too small. It also binds trivalent Eu too weakly, by about 0.6 eV for each Eu atom beyond its usual error, in our test against measurement.", "r²SCAN can choose the wrong magnetic order in a metal."], "values": {"unscreened_plasma_energy_of_free_electrons_eV": 1.48, "least_unscreened_plasma_energy_over_polarisations_eV": 1.03, "polarisation_of_plasmon_and_onset": "in the direction in which the crystal conducts best", "lowest_plasmon_eV": 15.53, "interband_onset_eV": null, "reflectance_percent": {"450 nm": 41, "550 nm": 41, "633 nm": 42, "650 nm": 41}, "permittivity_at_633_nm": {"ε1": 9.6, "ε2": 14}, "interband_ε2": {"0.5 eV": 42, "0.75 eV": 23, "1 eV": 19, "1.25 eV": 15, "1.5 eV": 15, "2 eV": 14, "3 eV": 13, "5 eV": 10}, "colour_CIELAB": {"L*": 70, "a*": 1, "b*": 0, "C*": 1}, "sunlight_absorbed_by_an_opaque_piece_percent": 56, "daylight_through_a_10_nm_film_percent": 32, "width_of_hyperbolic_range_eV": 0.0, "absorption_of_a_small_sphere_in_water_um2_per_um3": {"400 to 700 nm": 12, "700 to 1350 nm": 5.7}, "mean_interband_ε2_from_800_to_2500_nm": 21}, "structure": {"cell": {"a": 10.685, "b": 4.059, "c": 8.054, "beta": 125.23}, "sites": [["Eu", "4c", 0.165, 0, 0.7648], ["Os", "2a", 0, 0.2157, 0], ["Os", "4c", 0.1326, 0.4848, 0.4042], ["B", "2b", 0, 0.4946, 0.5], ["B", "4c", 0.0259, 0.7223, 0.12], ["B", "4c", 0.1456, 0.0011, 0.3129]], "relaxed_in": "r²SCAN", "starting_structure": "a measured one from the Crystallography Open Database"}, "ground_state": {"method": "r²SCAN", "program": "dft", "energy_above_hull_meV_per_atom": 0, "magnetic_order": "antiferromagnetic"}, "notes_on_the_results": {"notes": ["The free electrons' plasma energy is 1.48 eV (1.7 at 5° from a, 1.6 along b and 1.0 nearly perpendicular to the ab plane). The plasmon is given for light polarised in the direction in which the crystal conducts best. That polarisation's ε₁ first rises through zero at 0.34 eV, but with an ε₂ of 58 that is too damped to count as a plasmon. The lowest zero that is sharp, or has little loss, is the plasmon at 15.53 eV.", "For light polarised in the direction in which the crystal conducts best, the ε₂ of the transitions between bands is already over 1 at 0.3 eV, the lowest energy that is looked at, so no onset is given. A clear window, in which it stays under 1 just above the plasmon, is looked for only where the plasmon lies under 5 eV.", "At 633 nm, depending on the polarisation, the reflectance runs from 40 to 45%, a contrast of 5 points.", "The absorption of a small sphere of it in water has no strong, clear peak between 0.5 and 5 eV, but rises to 44 μm² per μm³ by 5 eV. The sphere's plasmon needs ε₁ near −3.5 and a small ε₂.", "From 4.98 eV to 7.17 eV, ε₁ is negative for one polarisation and positive for another, and that is the widest of several such stretches. But to count as hyperbolic it has to be larger in size than ε₂ in both, and no such range is 0.05 eV wide. Within that stretch it comes nearest at 5.32 eV, where ε is −1.4 + 9.2i at 3° from c and 1.4 + 9.1i nearly perpendicular to the bc plane.", "The remaining notes are on the crystal's structure and ground state.", "Spin–orbit coupling takes the ground state's density of states at the Fermi level from 0.57 to 0.70 per eV per atom."]}, "run_times": {"this_property": ["r²SCAN single point with independent-particle optics (20 atoms, 288 k-points, 166 empty bands, spin-polarised): 2.0 h on 16 vCPUs (AMD EPYC)."]}}